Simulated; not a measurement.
{"formula": "BaNi2Ir", "space_group": "R3m", "property": "orbital make-up of the electronic states", "method": {"name": "r²SCAN, with Löwdin's projections of the states", "program": "our DFT code", "known_error": "In our tests on 61 crystals, our DFT code and VASP agreed within 0.05 eV on a centre and 1 point on a share nine times in ten, but another choice of orbitals often changes a share by 10 to 60% of itself, and typically moves a centre by 0.1 eV, or by 0.3 for an early metal's d and 0.7 for a metal's p."}, "notes": ["Our DFT code projects the states on free atoms' orbitals, made orthogonal by Löwdin's method, and our own script averages over energy, so counts and shares are approximate.", "A shell's centre is the mean energy of the middle 80% of its filled states, over all its element's atoms, and its marks are the means around their 10% and 90% points. Its count includes its share of the bonds, so a formally empty shell has one too.", "Energies are from the Fermi level, and states are counted down to −12 eV, or −17 for Ba 5p. A shell may have gaps between its marks, so its centre is a mean and needn't be a level. Weight in a distant band can pull a mark far out, and the centre too.", "Densities of states are of both spins, and are converged to about 5%, except beside narrow peaks and in dips. Those at the Fermi level are averaged over about 0.1 eV, so beside a steep edge they take in its tail.", "The rest of the states lies in shells that aren't named, such as most elements' outer s, or in no orbital, as between the atoms. Most metals' empty p shells aren't projected on, so their neighbours' counts and shares take in part of that weight.", "The empty d shell of Ba is projected on for the shares, and not for the counts.", "The d shell of Ba is wide enough to take in part of the neighbours' states, so its weight at the Fermi level can be too high.", "These states are calculated without spin–orbit coupling, which would split Ba 5p and Ir 5d."], "caution": "The crystal's structure or ground state is in some doubt; see the notes after the results.", "values": {"filled_shells": {"Ba 5p": {"electrons_per_atom": 6.0, "centre_eV": -13.68, "lower_mark_eV": -14.0, "upper_mark_eV": -13.4}, "Ni 3d": {"electrons_per_atom": 8.8, "centre_eV": -1.9, "lower_mark_eV": -3.9, "upper_mark_eV": -0.7}, "Ir 5d": {"electrons_per_atom": 8.2, "centre_eV": -3.02, "lower_mark_eV": -4.9, "upper_mark_eV": -0.9}}, "states_at_the_fermi_level_per_eV_per_atom": null, "mean_states_per_eV_per_atom_in_ranges_from_the_fermi_level": {"−1.5 to 0 eV": 1.56, "−0.3 to 0 eV": null, "0 to 0.3 eV": 0.92, "0 to 1.5 eV": 0.7}, "shares_at_the_fermi_level_percent": {"Ni 3d": 60, "Ir 5d": 33, "Ba 5d": 2, "the rest": 4}, "states_at_the_fermi_level_per_eV_per_atom_of_its_element": null}, "structure": {"cell": {"a": 4.203, "c": 16.512}, "sites": [["Ba", "3a", 0, 0, 0], ["Ni", "3a", 0, 0, 0.1759], ["Ni", "3a", 0, 0, 0.4957], ["Ir", "3a", 0, 0, 0.8192]], "relaxed_in": "r²SCAN", "starting_structure": "a calculated one from the Alexandria database"}, "ground_state": {"method": "r²SCAN", "program": "our DFT code", "energy_above_hull_meV_per_atom": 43, "magnetic_order": "ferromagnetic", "kind_of_order_is_decided_in_this_method": false}, "notes_on_the_results": {"notes": ["No value is given for the states at the Fermi level, since the states vary too steeply with energy there for an average to describe them.", "No mean is given from −0.3 to 0 eV, since so many states lie near the range's far end that the table's steps of 0.05 eV, with a slight error in the Fermi level, could change it by over a tenth.", "Within 1.5 eV of the Fermi level the density of states, per eV and atom and averaged over about 0.1 eV, is highest (2.83) at the lower end of that range. Within 1.5 eV of the Fermi level it is lowest (0.36) at −0.15 eV.", "The remaining notes are on the crystal's structure and ground state.", "Another structure of this formula, one from Alexandria in space group R-3m, lies 17 meV per atom below the crystal.", "The magnetic order is undecided, since the lowest states are too close to rank with confidence. DFT often gives a metal weak moments that the real one lacks, so this one's may not be real."]}, "run_times": {"this_property": ["Our DFT code, r²SCAN single point with density of states, 2 runs (4 atoms, 10×10×10 k-mesh, 19×19×19 k-mesh for the density of states, spin-polarised): 51 to 59 s each on 16 vCPUs (AMD EPYC).", "Of these, the runs added for the analysis of the shells (methods run: r²SCAN) used 14 vCPU-minutes.", "Of these, the runs added for the analysis of the Fermi level (methods run: r²SCAN) used 16 vCPU-minutes.", "A calculation may also rest on runs that weren't added for it."]}}